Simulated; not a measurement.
{"material": "Pnma Ni₂Si(001) on I4/mmm Pt₂Si(101)", "family": "joints between two conductors", "design": {"substrate": "Pt2Si", "film": "Ni2Si", "fit": 1}, "method": "One abrupt interface between two stoichiometric slabs in vacuum, at 0 K, with the film strained to the substrate. Indices are on the axes of each space group's standard setting. Each crystal was relaxed beforehand in r²SCAN+rVV10 in VASP. The learned potential PET-MAD ranked its faces and endings, and with D3 chose the arrangement, and but for magnetic metals and some other magnets set the film's thinning and inner displacements and each slab's far face, which DFT holds as they are. r²SCAN+rVV10 in our DFT code (PAW, 480 eV, dipole correction) relaxed up to 6 Å on each side of the interface, and the same atoms of each slab alone, for up to three pairs of endings. The values are those of the pair with the highest work of separation less the cost of its two cuts, which is the potential's less what the bare slabs gain in DFT.", "check_against_measurements": {"summary": "The works were compared with published values for 30 pairs. The 6 pairs of solid elements, whose values rest on estimated surface energies, were 0.27 J/m² off (root mean square), but the 24 of a metal on a carbide, nitride or boride, mostly measured as liquid drops and then raised by 28% (the median by which the solid metals' calculated surface energies exceed their liquids' measured surface tensions), were 1.3 J/m² too high on average, and their differences hardly beat predicting none (1.15 against 1.26 J/m²). The work functions of 41 faces, nearly all of elements, were 0.31 eV off, and 0.11 eV too low on average. Works between other compounds, and the distance, are unchecked. About a fifth of the library was added after this comparison: most of its magnets, ordered alloys and semimetals, every crystal of over 24 atoms, and those with Pr, Nd or a noble gas.", "properties": {"work of separation": {"bar": "missed, with an error in a change of 1.18 J/m², against a bar of 0.45 and 1.44 for predicting no change", "least_change_taken_as_resolved": "1.45 J/m²"}, "contact potential": {"bar": "missed, with an error in a change of 0.41 eV, against a bar of 0.30 and 0.82 for predicting no change", "least_change_taken_as_resolved": "0.45 eV"}}}, "warnings": ["Nothing tests how far the two crystals would react in time, or whether this interface could be grown. Other faces, endings or oxygen contents can give very different values."], "substrate": {"formula": "Pt2Si", "space_group": "I4/mmm", "lattice_lengths_A": [3.938, 3.938, 5.954], "face": "(101)", "cells_in_the_ending": 1, "outer_planes_before_relaxing": "Pt, Si at 0.8 Å, Pt at 1.6 Å", "on_the_relaxed_bare_face": "each element's outermost atom lies at a depth of 0.0 Å for Pt and 0.5 Å for Si", "bare_work_function_eV": 5.03}, "film": {"formula": "Ni2Si", "space_group": "Pnma", "lattice_lengths_A": [4.913, 3.698, 6.996], "face": "(001)", "cells_in_the_ending": 1, "outer_planes_before_relaxing": "Ni, Si at 0.4 Å, Ni at 1.0 Å, Ni at 1.6 Å", "on_the_relaxed_bare_face": "each element's outermost atom lies at a depth of 0.0 Å for Ni and 0.2 Å for Si", "note": "The lattice lengths are the unstrained crystal's, and the bare levels the strained film's.", "bare_work_function_eV": 4.56}, "fit": "4 cells of Ni₂Si(001) on 5 of Pt₂Si(101), with [010] along [10-1], in 70.3 Å² and 156 atoms; the film is strained by +0.2% and −3.5% in the plane and +1.9% along its normal", "values": {"work_of_separation_J_per_m2": 3.16, "shortest_distance_across_A": 2.29, "contact_potential_eV": -0.47}, "standard_errors": {"work_of_separation_J_per_m2": 0.01, "contact_potential_eV": 0.12, "shortest_distance_across_A": 0.01}, "definitions": {"work_of_separation_J_per_m2": "The energy to part the interface into two relaxed slabs, with the film still strained.", "shortest_distance_across_A": "The shortest distance between an atom of the substrate and one of the film.", "contact_potential_eV": "The film's work function less the substrate's, on the bare faces that join.", "standard_errors": "Rough allowances for tied endings, a field in a slab, charge in r²SCAN's bands or a semimetal's gap on the k-mesh. They aren't statistical, and leave out the method's own error."}, "search": ["the learned potential PET-MAD, with D3's dispersion, relaxed 48 placings of 3 pairs of endings, and has a work of separation of 3.57 J/m² for this one", "Pt₂Si ends, before relaxing and in one cell of its face, in Pt, Si at 0.8 Å, Pt at 1.6 Å", "Ni₂Si ends, before relaxing and in one cell of its face, in Ni, Si at 0.4 Å, Ni at 1.0 Å, Ni at 1.6 Å"], "other_endings": ["in the same DFT with Ni₂Si ending in Ni, Si at 0.6 Å, Ni at 1.0 Å, Ni at 1.9 Å, which ranks 0.05 J/m² behind: contact potential −0.23 eV and work of separation 3.18 J/m², with a bare work function of 4.80 eV for Ni₂Si and Ni–Si nearest across (its joined cell's furthest atom, of Pt, moved 0.35 Å)", "in the same DFT with Ni₂Si ending in Si, Ni at 0.4 Å, Ni at 1.2 Å, Si at 1.6 Å, which ranks 0.29 J/m² behind: contact potential +0.05 eV and work of separation 2.96 J/m², with a bare work function of 5.08 eV for Ni₂Si and Si–Pt nearest across (its joined cell's furthest atom, of Pt, moved 0.29 Å)", "another pair of endings ties with the first, in this ranking or in the potential's alone, so its values could have come first"], "bonding": "shortest distance across 2.29 Å (Ni–Si, the film's atom first); contacts within 1.17 times their covalent radii and 0.7 Å of both atoms' shortest: Ni–Si 4.3 per nm² at 2.29–2.51 Å, Si–Pt 8.5 per nm² at 2.46–2.67 Å, Ni–Pt 24.2 per nm² at 2.51–3.01 Å", "structure": {"cell_A": [[0.0, 7.139, 0.0], [-9.845, 3.569, 0.0], [0.0, 0.0, 40.32]], "symbols": "Pt Si Pt Pt Si Pt Pt Si Pt Pt Si Pt Pt Si Pt Pt Si Pt Pt Si Pt Pt Si Pt Pt Si Pt Pt Si Pt Pt Si Pt Pt Si Pt Pt Si Pt Pt Si Pt Pt Si Pt Pt Si Pt Pt Si Pt Pt Si Pt Pt Si Pt Pt Si Pt Ni Si Ni Ni Si Ni Ni Si Ni Ni Si Ni Ni Si Ni Ni Si Ni Ni Si Ni Ni Si Ni Ni Si Ni Ni Si Ni Ni Si Ni Ni Si Ni Ni Si Ni Ni Si Ni Ni Si Ni Ni Si Ni Ni Si Ni Ni Si Ni Ni Si Ni Ni Si Ni Ni Si Ni Ni Si Ni Ni Si Ni Ni Si Ni Ni Si Ni Ni Si Ni Ni Si Ni Ni Si Ni Ni Si Ni Ni Si Ni Ni Si Ni Ni Si Ni", "substrate_atoms": 60, "positions_from_the_learned_potential_A": [[-5.91, 8.72, 7.29], [-3.94, 7.52, 7.77], [-3.94, 2.79, 8.73], [-3.94, 7.56, 10.31], [-3.94, 2.77, 11.14], [-5.91, 8.69, 11.95], [-3.94, 2.64, 13.59], [-5.92, 8.57, 14.42], [-3.95, 7.34, 15.19], [-5.9, 8.57, 16.91], [-7.83, 7.34, 17.78], [-3.88, 2.58, 18.63], [-3.94, 5.16, 7.29], [-1.97, 3.95, 7.77], [-1.97, 6.36, 8.73], [-1.97, 3.99, 10.31], [-1.97, 6.34, 11.14], [-3.94, 5.12, 11.95], [-1.97, 6.21, 13.59], [-3.95, 4.98, 14.38], [-1.95, 3.77, 15.18], [-3.94, 4.89, 16.79], [-5.92, 3.73, 17.75], [-2.0, 6.13, 18.38], [-1.97, 1.59, 7.29], [-0.0, 0.38, 7.77], [-0.0, 2.79, 8.73], [-0.0, 0.42, 10.31], [-0.0, 2.77, 11.14], [-1.97, 1.55, 11.95], [-0.0, 2.64, 13.59], [-1.97, 1.42, 14.38], [-0.01, 0.2, 15.22], [-2.0, 1.42, 16.82], [-3.92, 7.3, 17.61], [-9.84, 6.18, 18.5], [-0.0, 5.16, 7.29], [-7.88, 7.52, 7.77], [-7.88, 9.93, 8.73], [-7.88, 7.56, 10.31], [-7.88, 9.91, 11.14], [-0.0, 5.12, 11.95], [-7.88, 9.78, 13.59], [-9.82, 8.56, 14.39], [-7.85, 7.33, 15.25], [-9.81, 8.52, 16.81], [-1.96, 3.78, 17.6], [-8.06, 9.79, 18.6], [-7.88, 5.16, 7.29], [-5.91, 3.95, 7.77], [-5.91, 6.36, 8.73], [-5.91, 3.99, 10.31], [-5.91, 6.34, 11.14], [-7.88, 5.12, 11.95], [-5.91, 6.21, 13.59], [-7.87, 5.0, 14.41], [-5.93, 3.75, 15.24], [-7.9, 4.96, 16.85], [-0.09, 0.22, 17.68], [-5.83, 6.13, 18.36], [-3.24, 6.13, 33.03], [-0.89, 6.13, 32.83], [-4.6, 4.34, 32.04], [-2.11, 4.34, 31.72], [-3.34, 6.13, 30.82], [-0.79, 6.12, 30.49], [-4.09, 4.34, 29.6], [-1.49, 4.34, 29.3], [-2.7, 6.12, 28.54], [-0.24, 6.13, 28.01], [-3.93, 4.34, 27.32], [-1.64, 4.33, 26.96], [-3.26, 6.12, 26.07], [-0.97, 6.1, 25.71], [-4.66, 4.32, 25.02], [-2.19, 4.33, 24.47], [-3.4, 6.11, 23.74], [-0.79, 6.11, 23.38], [-4.11, 4.34, 22.56], [-1.52, 4.35, 22.17], [-2.77, 6.09, 21.21], [-0.34, 6.09, 20.76], [-4.09, 4.36, 20.28], [-1.83, 4.08, 19.87], [-3.24, 2.56, 33.03], [-0.89, 2.56, 32.83], [-4.6, 7.91, 32.04], [-2.11, 0.77, 31.72], [-3.34, 2.56, 30.82], [-0.79, 2.56, 30.49], [-4.09, 7.91, 29.6], [-1.49, 0.77, 29.3], [-2.7, 2.56, 28.54], [-0.24, 2.56, 28.01], [-3.93, 7.91, 27.32], [-1.64, 0.76, 26.96], [-3.26, 2.55, 26.07], [-0.97, 2.53, 25.71], [-4.65, 7.89, 25.02], [-2.19, 7.88, 24.47], [-3.43, 2.53, 23.77], [-0.82, 2.53, 23.44], [-4.1, 7.86, 22.54], [-1.53, 0.72, 22.14], [-2.79, 2.54, 21.53], [-0.29, 2.56, 21.11], [-3.98, 7.85, 20.23], [-1.71, 1.0, 19.87], [-8.16, 6.13, 33.03], [-5.82, 6.13, 32.83], [-9.52, 4.34, 32.04], [-7.03, 4.34, 31.72], [-8.26, 6.13, 30.82], [-5.71, 6.12, 30.49], [-9.02, 4.34, 29.6], [-6.41, 4.34, 29.3], [-7.62, 6.12, 28.54], [-5.17, 6.13, 28.01], [-8.85, 4.34, 27.32], [-6.57, 4.33, 26.96], [-8.18, 6.12, 26.07], [-5.89, 6.1, 25.71], [-9.58, 4.31, 25.01], [-7.12, 4.34, 24.48], [-8.37, 6.1, 23.74], [-5.72, 6.11, 23.42], [-9.06, 4.3, 22.51], [-6.43, 4.31, 22.21], [-7.68, 6.1, 21.44], [-5.26, 6.15, 20.96], [-8.92, 4.41, 20.19], [-6.61, 4.3, 19.93], [-8.16, 9.7, 33.03], [-5.82, 2.56, 32.83], [-9.52, 7.91, 32.04], [-7.03, 7.91, 31.72], [-8.26, 9.69, 30.82], [-5.71, 2.56, 30.49], [-9.02, 7.91, 29.6], [-6.41, 7.91, 29.3], [-7.62, 9.69, 28.54], [-5.17, 2.56, 28.01], [-8.85, 7.91, 27.32], [-6.57, 7.9, 26.96], [-8.18, 9.68, 26.07], [-5.89, 2.53, 25.71], [-9.58, 7.9, 25.01], [-7.13, 7.88, 24.48], [-8.31, 9.68, 23.74], [-5.72, 2.53, 23.43], [-9.03, 7.91, 22.51], [-6.46, 7.9, 22.18], [-7.71, 9.69, 21.37], [-5.21, 2.5, 21.02], [-8.93, 7.83, 20.19], [-6.69, 7.95, 19.88]], "relaxed_positions_A": [[-5.91, 8.72, 7.29], [-3.94, 7.52, 7.77], [-3.94, 2.79, 8.73], [-3.94, 7.56, 10.31], [-3.94, 2.77, 11.14], [-5.91, 8.69, 11.95], [-3.94, 2.64, 13.59], [-5.92, 8.57, 14.42], [-3.95, 7.35, 15.19], [-5.91, 8.56, 16.91], [-7.83, 7.32, 17.76], [-3.88, 2.53, 18.63], [-3.94, 5.16, 7.29], [-1.97, 3.95, 7.77], [-1.97, 6.36, 8.73], [-1.97, 3.99, 10.31], [-1.97, 6.34, 11.14], [-3.94, 5.12, 11.95], [-1.97, 6.21, 13.59], [-3.95, 4.98, 14.39], [-1.96, 3.77, 15.19], [-3.93, 4.88, 16.81], [-5.91, 3.72, 17.76], [-1.98, 6.13, 18.43], [-1.97, 1.59, 7.29], [-0.0, 0.38, 7.77], [-0.0, 2.79, 8.73], [-0.0, 0.42, 10.31], [-0.0, 2.77, 11.14], [-1.97, 1.55, 11.95], [0.0, 2.64, 13.59], [-1.97, 1.42, 14.39], [-0.01, 0.2, 15.22], [-1.99, 1.4, 16.84], [-3.92, 7.27, 17.59], [-9.82, 6.16, 18.52], [-0.0, 5.16, 7.29], [-7.88, 7.52, 7.77], [-7.88, 9.93, 8.73], [-7.88, 7.56, 10.31], [-7.88, 9.91, 11.14], [0.0, 5.12, 11.95], [-7.88, 9.78, 13.59], [-9.82, 8.56, 14.4], [-7.85, 7.33, 15.25], [-9.82, 8.5, 16.83], [-1.96, 3.76, 17.61], [-8.04, 9.77, 18.6], [-7.88, 5.16, 7.29], [-5.91, 3.95, 7.77], [-5.91, 6.36, 8.73], [-5.91, 3.99, 10.31], [-5.91, 6.34, 11.14], [-7.88, 5.12, 11.95], [-5.91, 6.21, 13.59], [-7.87, 4.99, 14.41], [-5.93, 3.75, 15.24], [-7.89, 4.94, 16.86], [-0.08, 0.19, 17.67], [-5.83, 6.13, 18.38], [-3.28, 6.11, 33.07], [-0.93, 6.11, 32.88], [-4.64, 4.33, 32.09], [-2.15, 4.33, 31.77], [-3.38, 6.11, 30.87], [-0.83, 6.11, 30.54], [-4.13, 4.33, 29.65], [-1.53, 4.33, 29.34], [-2.74, 6.11, 28.59], [-0.29, 6.11, 28.05], [-3.97, 4.33, 27.36], [-1.68, 4.32, 27.0], [-3.3, 6.1, 26.11], [-1.01, 6.09, 25.76], [-4.7, 4.31, 25.09], [-2.23, 4.32, 24.48], [-3.47, 6.1, 23.81], [-0.83, 6.1, 23.39], [-4.11, 4.34, 22.6], [-1.48, 4.33, 22.16], [-2.75, 6.07, 21.3], [-0.32, 6.08, 20.72], [-4.05, 4.33, 20.31], [-1.84, 4.04, 19.88], [-3.28, 2.54, 33.07], [-0.93, 2.54, 32.88], [-4.64, 7.9, 32.09], [-2.15, 0.76, 31.77], [-3.38, 2.54, 30.87], [-0.83, 2.54, 30.54], [-4.13, 7.9, 29.65], [-1.53, 0.76, 29.34], [-2.74, 2.54, 28.59], [-0.29, 2.54, 28.05], [-3.97, 7.9, 27.36], [-1.68, 0.75, 27.0], [-3.3, 2.53, 26.11], [-1.01, 2.52, 25.76], [-4.7, 7.88, 25.08], [-2.23, 7.87, 24.48], [-3.49, 2.52, 23.82], [-0.85, 2.52, 23.47], [-4.1, 7.84, 22.58], [-1.49, 0.72, 22.13], [-2.78, 2.53, 21.6], [-0.26, 2.54, 21.12], [-3.94, 7.85, 20.27], [-1.71, 1.03, 19.89], [-8.2, 6.11, 33.07], [-5.86, 6.11, 32.88], [-9.56, 4.33, 32.09], [-7.07, 4.33, 31.77], [-8.3, 6.11, 30.87], [-5.75, 6.11, 30.54], [-9.06, 4.33, 29.65], [-6.45, 4.33, 29.34], [-7.66, 6.11, 28.59], [-5.21, 6.11, 28.05], [-8.89, 4.33, 27.36], [-6.61, 4.32, 27.0], [-8.22, 6.1, 26.11], [-5.93, 6.09, 25.76], [-9.62, 4.3, 25.07], [-7.16, 4.31, 24.49], [-8.42, 6.09, 23.79], [-5.76, 6.1, 23.45], [-9.04, 4.29, 22.54], [-6.4, 4.3, 22.21], [-7.67, 6.08, 21.51], [-5.24, 6.13, 20.96], [-8.89, 4.4, 20.2], [-6.58, 4.27, 19.95], [-8.2, 9.68, 33.07], [-5.86, 2.54, 32.88], [-9.56, 7.9, 32.09], [-7.07, 7.9, 31.77], [-8.3, 9.68, 30.87], [-5.75, 2.54, 30.54], [-9.06, 7.9, 29.65], [-6.45, 7.9, 29.34], [-7.66, 9.68, 28.59], [-5.21, 2.54, 28.05], [-8.89, 7.9, 27.36], [-6.61, 7.89, 27.0], [-8.22, 9.67, 26.11], [-5.93, 2.52, 25.76], [-9.62, 7.88, 25.07], [-7.17, 7.88, 24.48], [-8.4, 9.67, 23.79], [-5.76, 2.52, 23.45], [-9.03, 7.9, 22.55], [-6.43, 7.89, 22.19], [-7.71, 9.67, 21.4], [-5.19, 2.48, 21.05], [-8.91, 7.82, 20.2], [-6.68, 7.93, 19.91]], "largest_force_eV_per_A": 0.02}, "run_times": ["structure search with the learned potential PET-MAD and D3 (156 atoms): 280 s on 16 vCPUs (AMD EPYC).", "r²SCAN+rVV10 relaxation of a slab in our DFT code, 7 runs (60 to 156 atoms): 110 to 1,610 s each on 16 vCPUs (Intel Xeon).", "r²SCAN+rVV10 single point of a slab in our DFT code, 7 runs (60 to 156 atoms): 129 to 1,109 s each on 16 vCPUs (Intel Xeon)."]}